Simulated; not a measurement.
{"formula": "MnGa2Br4Cl4", "space_group": "C2/m", "property": "band gap", "method": {"name": "HSE06, without phonons or spin–orbit coupling", "program": "dft"}, "notes": ["Whether the gap is direct is judged in the zone of the magnetic cell, which is twice as large as the crystal's primitive cell and folds its bands.", "Excitations within a partly filled d shell can absorb light far below this gap.", "The remaining notes are on the crystal's structure and ground state.", "r²SCAN+U+rVV10 can choose the wrong magnetic order, or give one to a crystal that really has none."], "caution": "The crystal's structure or ground state is in some doubt; see the notes after the results.", "structure": {"cell": {"a": 12.551, "b": 8.176, "c": 6.169, "beta": 92.69}, "sites": [["Mn", "2a", 0, 0, 0], ["Ga", "4i", 0.1858, 0, 0.6313], ["Br", "4i", 0.1841, 0, 0.2517], ["Br", "4i", 0.3595, 0, 0.755], ["Cl", "8j", 0.0889, 0.205, 0.7566]], "relaxed_in": "r²SCAN+U+rVV10 (U = 1.7 eV on Mn)", "starting_structure": "a calculated one from the Open Quantum Materials Database"}, "values": {"band_gap_eV": 4.47, "gap_type": "indirect", "least_direct_gap_eV": 4.51, "sizes_of_the_largest_moments_within_atomic_spheres_μB": {"Mn": 4.5}}, "ground_state": {"method": "r²SCAN+U+rVV10", "program": "dft", "energy_above_hull_meV_per_atom": 7, "band_gap_eV": 3.68, "magnetic_order": "antiferromagnetic"}, "notes_on_the_results": {"notes": ["The remaining notes are on the crystal's structure and ground state.", "The crystal's relaxation moved far from the starting structure."], "on_the_method": {"known_error": "We have no test on such salts of divalent manganese, and in our tests on ten ionic halides without moments, to which it gave 4 to 6 eV, HSE06 was 1.1 to 2.6 eV narrower than the measured band gap."}}, "run_times": {"this_property": ["HSE06 single point with band energies (22 atoms, 12 k-points, bands at 5 k-points, spin-polarised): 96 s on 16 vCPUs (Intel Xeon)."]}}